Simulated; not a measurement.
{"formula": "BaZn2P2", "space_group": "I4/mmm", "property": "shifts of the vibrations at Γ with pressure", "method": {"name": "harmonic modes at Γ, from force constants by perturbation theory in r²SCAN, in cells with 1% less and more volume, with the shape and atoms relaxed", "program": "The DFT code, with our own scripts for the modes and their slopes", "known_error": "In our tests on 14 insulators without moments, half of 62 measured slopes, all under 10 cm⁻¹ per GPa, were met within 0.4, and nine in ten within 1.1."}, "notes": ["A Grüneisen parameter is −d ln ν/d ln V, and a slope is that times the frequency over the bulk modulus, both at zero pressure and 0 K.", "In our tests, two codes' Grüneisen parameters differed by up to 0.15 for lines above 170 cm⁻¹, and mostly by up to 0.4 for those from 90 to 150, and none under 90 was compared. For a line near 90 cm⁻¹ that pressure softens fast, they were −5.9 and −4.4.", "Polar modes are taken at their transverse frequencies.", "The remaining notes are on the crystal's structure and ground state.", "A real form can lie above another if it is made at high pressure or temperature. DFT can also misrank two forms, as r²SCAN puts rutile above anatase, and hcp Co above bcc."], "caution": "The crystal's structure or ground state is in some doubt; see the notes after the results.", "structure": {"cell": {"a": 4.002, "c": 13.279}, "sites": [["Ba", "2a", 0, 0, 0], ["Zn", "4d", 0, 0.5, 0.25], ["P", "4e", 0, 0, 0.3586]], "relaxed_in": "r²SCAN", "starting_structure": "a measured one from the Crystallography Open Database"}, "values": {"highest_mode_slope_cm-1_per_GPa": 5.2, "highest_mode_gruneisen_parameter": 1.03, "least_gruneisen_parameter_of_modes_from_50_cm-1": 0.96, "modes": [{"frequency_cm-1": 66, "symmetry": "Eu", "allowed_in": "infrared", "gruneisen_parameter": 3.7, "slope_cm-1_per_GPa": 4.1, "kinetic_energy_and_motion": "Ba 58%, Zn 34%"}, {"frequency_cm-1": 92, "symmetry": "A2u", "allowed_in": "infrared", "gruneisen_parameter": 3.2, "slope_cm-1_per_GPa": 4.9, "kinetic_energy_and_motion": "Ba 58%, P 21%, Zn 21%"}, {"frequency_cm-1": 122, "symmetry": "Eg", "allowed_in": "Raman", "gruneisen_parameter": 1.0, "slope_cm-1_per_GPa": 2.0, "kinetic_energy_and_motion": "Zn 71%, P 29%"}, {"frequency_cm-1": 128, "symmetry": "B1g", "allowed_in": "Raman", "gruneisen_parameter": 1.3, "slope_cm-1_per_GPa": 2.7, "kinetic_energy_and_motion": "Zn 100%"}, {"frequency_cm-1": 197, "symmetry": "Eu", "allowed_in": "infrared", "gruneisen_parameter": 1.92, "slope_cm-1_per_GPa": 6.3, "kinetic_energy_and_motion": "P 73%, Zn 26%; stretches Zn–P"}, {"frequency_cm-1": 238, "symmetry": "Eg", "allowed_in": "Raman", "gruneisen_parameter": 1.72, "slope_cm-1_per_GPa": 6.8, "kinetic_energy_and_motion": "P 71%, Zn 29%; stretches Zn–P"}, {"frequency_cm-1": 271, "symmetry": "A2u", "allowed_in": "infrared", "gruneisen_parameter": 0.96, "slope_cm-1_per_GPa": 4.3, "kinetic_energy_and_motion": "P 60%, Zn 39%; stretches Zn–P"}, {"frequency_cm-1": 307, "symmetry": "A1g", "allowed_in": "Raman", "gruneisen_parameter": 1.03, "slope_cm-1_per_GPa": 5.2, "kinetic_energy_and_motion": "P 100%; stretches Zn–P"}], "bulk_modulus_GPa": 60, "percent_change_of_axes_for_1_percent_of_volume": {"a": 0.31, "c": 0.38}}, "ground_state": {"method": "r²SCAN", "program": "dft", "energy_above_hull_meV_per_atom": 25, "magnetic_order": "none"}, "notes_on_the_results": {"notes": ["A separate calculation of its harmonic spectrum, by frozen waves, found no imaginary mode at its own wavevectors.", "The remaining notes are on the crystal's structure and ground state.", "The crystal lies 25 meV per atom above another structure of this formula, one built by analogy with a form of BaZn₂As₂, in space group Pnma.", "In r²SCAN, a gap as narrow as this crystal's is often half the real one, or less."]}, "run_times": {"this_property": ["r²SCAN relaxation in a fixed cell, 5 runs (5 atoms, 400 k-points): from 8 s (1 step) to 13 s (3 steps) on 4 vCPUs, summing to 55 s.", "r²SCAN DFPT Γ-point phonons with their ground state, 3 runs (5 atoms, 400 k-points): 6 to 20 s each on 16 vCPUs, summing to 42 s.", "Together these used 15 vCPU-minutes."]}}